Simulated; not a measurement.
{"formula": "Na3P4", "space_group": "R-3c", "property": "effective masses", "method": {"name": "r²SCAN without spin–orbit coupling or phonons, as the bare bands' conductivity masses, averaged over each edge's carriers at 300 K", "program": "The DFT code and BoltzTraP2 26.3.1", "known_error": "In our tests against HSE06 with spin–orbit coupling, r²SCAN's mean masses were 8% off for the electrons of 12 semiconductors and 13% off for the holes of nine, which were mostly too light."}, "notes": ["A carrier's mass is the harmonic mean over directions.", "The distance to the next band is the least at one k-point, among the states within 0.1 eV of the edge.", "Coordinates of k are in the reciprocal axes of the conventional cell.", "The remaining notes are on the crystal's structure and ground state.", "The gap in r²SCAN is typically 20 to 30% too narrow, by our tests."], "values": {"electron_mass_mₑ": 1.1, "electron_masses_by_direction_mₑ": {"in the ab plane": 1.5, "along c": 0.68}, "electron_density_of_states_mass_mₑ": 2.1, "effective_density_of_conduction_states_at_300_K_per_cm3": 7.7e+19, "conduction_bottom_at": "near k = (0.11, 0.04, 0)", "distance_to_the_next_conduction_band_eV": 0.04, "hole_mass_mₑ": 2.0, "hole_masses_by_direction_mₑ": {"in the ab plane": 1.7, "along c": 2.8}, "hole_density_of_states_mass_mₑ": 5.1, "effective_density_of_valence_states_at_300_K_per_cm3": 2.9e+20, "valence_top_at": "near k = (0, 0.39, 0.78)", "distance_to_the_next_valence_band_eV": 0.03}, "structure": {"cell": {"a": 8.431, "c": 31.936}, "sites": [["Na", "36f", -0.0003, 0.3973, 0.3677], ["P", "12c", 0, 0, 0.0863], ["P", "36f", 0.0195, 0.2574, 0.8902]], "relaxed_in": "r²SCAN", "starting_structure": "a calculated one from the Open Quantum Materials Database"}, "ground_state": {"method": "r²SCAN", "program": "dft", "energy_above_hull_meV_per_atom": 44, "magnetic_order": "none"}, "run_times": {"this_property": ["r²SCAN single point with band energies, 6 runs (28 atoms, 16 k-points): from 10 s (bands at 16 k-points) to 99 s (bands at 320 k-points) on 16 vCPUs, summing to 4.3 min.", "r²SCAN single point with band energies (28 atoms, 16 k-points, bands at 2 k-points): 10 s on 4 vCPUs (Intel Xeon).", "BoltzTraP2, band interpolation and Boltzmann transport (28 atoms, 8 bands, 398 irreducible k-points): 11 s on 4 vCPUs (AMD EPYC).", "Together these used 70 vCPU-minutes."]}}